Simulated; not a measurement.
{"formula": "Sc2O2S", "space_group": "P6_3/mmc", "property": "point defect", "of": {"defect": "Ni on Sc's site"}, "method": {"name": "HSE06 supercell at one k-point, with the atoms held where r²SCAN left them after a search in PBEsol, and corrected for its size", "program": "VASP 6.6.1, with our DFT code for the band gap and the permittivities, and pydefect 0.10.1 for the correction", "known_error": "Twelve levels of V to Ni in five semiconductors, none an oxide or halide, lay 0.2 eV too near the valence band on average and up to 0.75."}, "notes": ["Charges from +1 to −3 were calculated, in a supercell of 90 atoms whose images lie 10.6 Å apart. There, at one mean-value k-point, away from Γ, VASP relaxed 26 defect structures with PBEsol, and then, with r²SCAN, the best at each charge that the defect held. A relaxation stops, often at its first step in the second functional, once it is predicted to gain under 4 meV more in the first or 8 meV in the second, and that gain is counted. One that runs out of steps may have up to 50 meV left. The size correction (after Kumagai and Oba) uses a static permittivity of 15.2 to 19.6 by axis.", "VASP then ran HSE06 on five of the defect's structures and on the perfect cell, with the atoms held. Those are the states that were stable in r²SCAN or might become so, with any other spin that lay lowest in PBEsol but that neither of the two could hold, and the hybrid hasn't tested any other charge. The valence-band top is the perfect cell's highest level, moved by r²SCAN's step from its k-point to the true top, and the gap of 3.2 eV is HSE06's by our DFT code.", "Only the nearest neighbours are listed, so longer bonds may be left out.", "The remaining notes are on the crystal's structure and ground state.", "The gap in r²SCAN is typically 20 to 30% too narrow, by our tests."], "caution": "Some of these results are doubtful; see the notes after them.", "values": {"host_band_gap_eV": 3.18, "stable_charges": [0, -1, -2], "transition_levels": [{"charges": "0/-1", "above_valence_band_eV": null, "below_conduction_band_eV": null}, {"charges": "-1/-2", "above_valence_band_eV": 2.84, "below_conduction_band_eV": 0.34}]}, "structure": {"cell": {"a": 3.528, "c": 12.543}, "sites": [["Sc", "4f", "1/3", "2/3", 0.1065], ["O", "4f", "1/3", "2/3", 0.5652], ["S", "2b", 0, 0, 0.25]], "relaxed_in": "r²SCAN", "starting_structure": "a measured one from the Crystallography Open Database"}, "ground_state": {"method": "r²SCAN", "program": "our DFT code", "energy_above_hull_meV_per_atom": 0, "magnetic_order": "none"}, "notes_on_the_results": {"notes": ["A carrier is widely spread in the hybrid. In so small a cell its exchange with itself and the size correction then make its level too deep, so that isn't settled. In our tests such acceptors came out 0.15 to 0.35 eV deeper than measured.", "As the Fermi level rises through the gap, the defect's charge goes from 0 to −1, then −2. (0/−1) isn't settled, and came out 0.05 eV above the valence-band top and 3.13 eV below the conduction-band bottom. (−1/−2) lies 2.84 eV above the valence-band top and 0.34 eV below the conduction-band bottom. No positive state was found to be stable in the gap.", "Counting from the valence-band top, the study from r²SCAN's energies, in the same gap, has (0/−1) at 0.33 eV; (−1/−2) at 2.69 eV.", "At a charge of −1, with two unpaired electrons and 86% of the atoms' spin on one Ni, it has 3 O at 2.27 to 2.37 Å and 3 S at 2.37 to 2.40 Å, where Sc had 4 O at 2.10 to 2.15 Å and 3 S at 2.72 Å (of which 1 O is now 2.84 Å away), and lies 0.5 Å off the site. At a charge of −2, with one unpaired electron and 92% of the atoms' spin on one Ni, it has 1 O at 2.23 Å and 3 S at 2.24 to 2.41 Å, where Sc had 4 O at 2.10 to 2.15 Å and 3 S at 2.72 Å (of which 3 O are now 2.82 to 3.11 Å away), and lies 0.9 Å off the site. At a charge of 0, with one unpaired electron and 72% of the atoms' spin on one Ni, it has 3 O at 2.07 to 2.35 Å and 3 S at 2.32 to 2.36 Å, where Sc had 4 O at 2.10 to 2.15 Å and 3 S at 2.72 Å (of which 1 O is now 2.86 Å away), and lies 0.5 Å off the site.", "At a charge of 0 a carrier has a wide orbital, which in so small a cell gains up to 0.11 eV too much by exchange with itself, so it may be bound that much less.", "Where Ni has a partly filled d or f shell, its levels are less sure, since its structures and spins come from semilocal functionals, and a hybrid too can misplace such a shell. Not every starting structure settled in the search for a distortion that traps a hole at a charge of −3, so a lower state at a charge of −2 may have been missed.", "HSE06 often makes so wide a gap too narrow, by a few tenths of an eV or, in the widest, by over 2 eV, so levels may lie further from one edge or both than is given, and one just inside the true gap may be missed."]}, "run_times": {"this_property": ["Our DFT code, r²SCAN single point (10 atoms, 98 k-points): 7 s on 4 vCPUs (AMD EPYC).", "Our DFT code, HSE06 single point with band energies (10 atoms, 98 k-points, bands at 1 k-point): 37 s on 16 vCPUs (AMD EPYC).", "Our DFT code, r²SCAN single point with band energies (10 atoms, 192 k-points, bands at 4 k-points): 7 s on 4 vCPUs (AMD EPYC).", "Our DFT code, r²SCAN DFPT Γ-point phonons, permittivity and Born charges with their ground state (10 atoms, 98 k-points, further k-points of its own for the field's response): 21 s on 16 vCPUs (AMD EPYC).", "pydefect, finite-size charge corrections, 38 runs: 2 to 3 s each on 4 vCPUs, summing to 83 s.", "Its runs, timed or not, include those on the perfect crystal, and the semilocal search for the defect's structures."]}}